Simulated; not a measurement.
{"material": "Fd-3m LiGa(111) on Pnma Ni₂Si(101)", "family": "joints between two conductors", "design": {"substrate": "Ni2Si", "film": "LiGa", "fit": 1}, "method": "One abrupt interface between two stoichiometric slabs in vacuum, at 0 K, with the film strained to the substrate. Each crystal was relaxed beforehand in r²SCAN+rVV10 in VASP. The learned potential PET-MAD ranked its faces and endings, and with D3 chose the arrangement, and but for a ferromagnet set the film's thinning and inner displacements and each slab's far face, which DFT holds as they are. r²SCAN+rVV10 in our DFT code (PAW, 480 eV, dipole correction) relaxed up to 6 Å on each side of the interface, and the same atoms of each slab alone, for up to three pairs of endings. The values are those of the pair with the highest work of separation less what its two cuts cost in the potential.", "check_against_measurements": {"summary": "The works were compared with published values for 30 pairs. The 6 pairs of solid elements, whose values rest on estimated surface energies, were 0.27 J/m² off (root mean square), but the 24 of a metal on a carbide, nitride or boride, mostly measured as liquid drops and then raised by 28% (the median by which the solid metals' calculated surface energies exceed their liquids' measured surface tensions), were 1.3 J/m² too high on average, and their differences hardly beat predicting none (1.15 against 1.26 J/m²). The work functions of 41 faces, nearly all of elements, were 0.31 eV off, and 0.11 eV too low on average. Works between other compounds, and the distance, are unchecked. About a fifth of the library was added after this comparison: most of its magnets, ordered alloys and semimetals, every crystal of over 24 atoms, and those with Pr, Nd or a noble gas.", "properties": {"work of separation": {"bar": "missed, with an error in a change of 1.18 J/m², against a bar of 0.45 and 1.44 for predicting no change", "least_change_taken_as_resolved": "1.45 J/m²"}, "contact potential": {"bar": "missed, with an error in a change of 0.41 eV, against a bar of 0.30 and 0.82 for predicting no change", "least_change_taken_as_resolved": "0.45 eV"}}}, "known_limit": "Where a line on other endings gives only their values, their warnings weren't printed. Such an ending may have a field, charge in its bands, next to no gap or rearranged atoms, as about half of those in a test of junctions did.", "warnings": ["Nothing tests whether the two crystals would react, or whether this interface could be grown. Other faces, endings or oxygen contents can give very different values."], "caution": "Some of these results are doubtful; see the notes after them.", "substrate": {"formula": "Ni2Si", "space_group": "Pnma", "lattice_lengths_A": [4.913, 3.698, 6.996], "face": "(101)", "cells_in_the_ending": 1, "outer_planes_before_relaxing": "NiSi, Ni₂ at 0.5 Å, NiSi at 1.0 Å, NiSi at 2.1 Å", "bare_work_function_eV": 4.97}, "film": {"formula": "LiGa", "space_group": "Fd-3m", "lattice_lengths_A": [6.139, 6.139, 6.139], "face": "(111)", "cells_in_the_ending": 1, "outer_planes_before_relaxing": "Li, Ga at 0.9 Å, Ga at 1.8 Å, Li at 2.7 Å", "bare_work_function_eV": 3.01}, "fit": "4 cells of LiGa(111) on 2 of Ni₂Si(101), with [1-21] along [010], in 63.2 Å² and 136 atoms; the film is strained by −1.5% and −1.6% in the plane and +0.4% along its normal", "values": {"work_of_separation_J_per_m2": 1.93, "shortest_distance_across_A": 2.31, "contact_potential_eV": -1.96}, "standard_errors": {}, "definitions": {"work_of_separation_J_per_m2": "The energy to part the interface into two relaxed slabs, with the film still strained.", "shortest_distance_across_A": "The shortest distance between an atom of the substrate and one of the film.", "contact_potential_eV": "The film's work function less the substrate's, on the bare faces that join."}, "search": ["the learned potential PET-MAD, with D3's dispersion, relaxed 30 placings of 3 pairs of endings, and has a work of separation of 2.14 J/m² for this one", "Ni₂Si ends, before relaxing and in one cell of its face, in NiSi, Ni₂ at 0.5 Å, NiSi at 1.0 Å, NiSi at 2.1 Å", "LiGa ends, before relaxing and in one cell of its face, in Li, Ga at 0.9 Å, Ga at 1.8 Å, Li at 2.7 Å"], "other_endings": ["in the same DFT with Ni₂Si ending in NiSi, Ni₂Si at 0.7 Å, Ni at 1.2 Å, NiSi at 2.2 Å, which ranks 0.08 J/m² behind: contact potential −2.00 eV and work of separation 1.84 J/m²", "in the same DFT with Ni₂Si ending in Ni₂Si, NiSi at 0.8 Å, NiSi at 1.8 Å, Ni₂Si at 2.4 Å, which ranks 0.33 J/m² behind: contact potential −1.76 eV and work of separation 1.79 J/m²"], "bonding": "shortest distance across 2.31 Å (Li–Ni, the film's atom first); contacts within 1.17 times their covalent radii and 0.7 Å of both atoms' shortest: Li–Ni 22.1 per nm² at 2.31–2.89 Å, Ga–Ni 12.7 per nm² at 2.45–2.83 Å, Li–Si 6.3 per nm² at 2.49–2.70 Å", "structure": {"cell_A": [[7.396, 0.0, 0.0], [0.0, 8.549, 0.0], [0.0, 0.0, 40.32]], "symbols": "Ni Si Ni Ni Ni Si Si Ni Ni Ni Si Ni Ni Si Ni Ni Ni Si Si Ni Ni Ni Si Ni Ni Si Ni Ni Ni Si Si Ni Ni Ni Si Ni Ni Si Ni Ni Ni Si Si Ni Ni Ni Si Ni Ni Si Ni Ni Ni Si Si Ni Ni Ni Si Ni Ni Si Ni Ni Ni Si Si Ni Ni Ni Si Ni Li Ga Ga Li Li Ga Ga Li Li Ga Ga Li Li Ga Ga Li Li Ga Ga Li Li Ga Ga Li Li Ga Ga Li Li Ga Ga Li Li Ga Ga Li Li Ga Ga Li Li Ga Ga Li Li Ga Ga Li Li Ga Ga Li Li Ga Ga Li Li Ga Ga Li Li Ga Ga Li", "substrate_atoms": 72, "positions_from_the_learned_potential_A": [[0.93, 1.71, 7.41], [2.77, 5.54, 7.63], [0.92, 6.78, 7.79], [2.78, 0.12, 7.73], [0.93, 4.25, 8.04], [2.78, 2.72, 8.12], [0.93, 0.13, 9.06], [2.77, 6.99, 9.52], [0.93, 2.46, 9.76], [2.77, 4.33, 9.81], [0.93, 5.68, 9.96], [2.77, 0.79, 10.31], [0.92, 7.66, 11.17], [2.77, 2.74, 11.47], [0.92, 4.09, 11.66], [2.77, 6.0, 11.74], [0.92, 1.49, 12.08], [2.77, 8.34, 12.34], [0.92, 5.91, 13.09], [2.76, 4.17, 13.4], [0.92, 8.21, 13.73], [2.77, 1.56, 13.81], [0.93, 2.9, 13.98], [2.77, 6.55, 14.28], [0.91, 4.84, 15.16], [2.78, 8.51, 15.5], [0.96, 1.31, 15.66], [2.83, 3.2, 15.73], [0.89, 7.19, 15.94], [2.81, 5.48, 16.32], [0.93, 3.18, 17.03], [2.66, 1.41, 17.58], [1.02, 5.5, 17.65], [2.81, 7.36, 17.7], [0.9, 8.52, 17.76], [2.71, 3.76, 18.3], [4.62, 1.71, 7.41], [6.47, 5.54, 7.63], [4.62, 6.78, 7.79], [6.47, 0.12, 7.73], [4.62, 4.25, 8.04], [6.47, 2.72, 8.12], [4.62, 0.13, 9.06], [6.47, 6.99, 9.52], [4.62, 2.46, 9.76], [6.47, 4.33, 9.81], [4.62, 5.68, 9.96], [6.47, 0.79, 10.31], [4.62, 7.66, 11.17], [6.47, 2.74, 11.47], [4.62, 4.09, 11.66], [6.47, 6.0, 11.74], [4.62, 1.49, 12.08], [6.47, 8.34, 12.34], [4.63, 5.92, 13.08], [6.49, 4.17, 13.38], [4.63, 8.22, 13.74], [6.47, 1.57, 13.8], [4.62, 2.93, 13.93], [6.47, 6.52, 14.31], [4.64, 4.87, 15.12], [6.46, 8.53, 15.46], [4.6, 1.36, 15.63], [6.42, 3.23, 15.69], [4.64, 7.19, 15.97], [6.45, 5.53, 16.48], [4.61, 3.04, 17.29], [6.52, 1.42, 17.35], [4.55, 5.47, 17.77], [6.37, 7.49, 17.79], [4.58, 0.26, 17.64], [6.52, 3.82, 18.13], [4.47, 8.01, 32.91], [5.7, 1.6, 31.84], [6.93, 8.01, 31.12], [4.47, 8.01, 30.15], [5.69, 1.6, 29.2], [6.93, 8.01, 28.3], [4.46, 8.01, 27.43], [5.7, 1.6, 26.54], [6.93, 8.01, 25.65], [4.46, 8.01, 24.75], [5.66, 1.58, 23.84], [6.93, 7.97, 22.95], [4.46, 8.11, 22.13], [5.61, 1.63, 21.09], [6.9, 8.15, 20.23], [0.72, 2.01, 19.33], [4.47, 3.74, 32.91], [5.7, 5.87, 31.84], [6.93, 3.74, 31.12], [4.47, 3.74, 30.15], [5.69, 5.87, 29.2], [6.93, 3.73, 28.3], [4.46, 3.73, 27.43], [5.7, 5.87, 26.54], [6.93, 3.73, 25.65], [4.46, 3.73, 24.75], [5.66, 5.89, 23.96], [6.95, 3.78, 23.11], [4.5, 3.64, 22.25], [5.68, 5.88, 21.47], [6.87, 3.77, 20.56], [6.86, 5.84, 19.35], [0.77, 1.6, 32.91], [2.0, 3.73, 31.84], [3.24, 1.6, 31.12], [0.77, 1.6, 30.15], [2.0, 3.73, 29.2], [3.23, 1.6, 28.3], [0.77, 1.6, 27.43], [2.0, 3.73, 26.54], [3.23, 1.6, 25.65], [0.77, 1.6, 24.75], [2.05, 3.77, 23.84], [3.12, 1.59, 22.8], [0.65, 1.59, 21.99], [2.0, 3.69, 21.08], [3.25, 1.6, 20.0], [4.55, 4.09, 19.81], [0.77, 5.87, 32.91], [2.0, 8.01, 31.84], [3.24, 5.87, 31.12], [0.77, 5.87, 30.15], [2.0, 8.01, 29.2], [3.23, 5.87, 28.3], [0.77, 5.87, 27.43], [2.0, 8.01, 26.54], [3.23, 5.87, 25.65], [0.77, 5.87, 24.75], [2.02, 7.97, 23.81], [3.23, 5.88, 22.43], [0.79, 5.87, 21.95], [1.98, 8.03, 21.01], [2.44, 5.81, 19.61], [4.48, 7.32, 19.67]], "relaxed_positions_A": [[0.93, 1.71, 7.41], [2.77, 5.54, 7.63], [0.92, 6.78, 7.79], [2.78, 0.12, 7.73], [0.93, 4.25, 8.04], [2.78, 2.72, 8.12], [0.93, 0.13, 9.06], [2.77, 6.99, 9.52], [0.93, 2.46, 9.76], [2.77, 4.33, 9.81], [0.93, 5.68, 9.96], [2.77, 0.79, 10.31], [0.92, 7.66, 11.17], [2.77, 2.74, 11.47], [0.92, 4.09, 11.66], [2.77, 6.0, 11.74], [0.92, 1.49, 12.08], [2.77, 8.34, 12.34], [0.92, 5.85, 13.14], [2.76, 4.11, 13.4], [0.92, 8.15, 13.72], [2.77, 1.53, 13.83], [0.92, 2.87, 14.06], [2.77, 6.5, 14.33], [0.91, 4.84, 15.21], [2.78, 8.48, 15.51], [0.95, 1.26, 15.69], [2.83, 3.19, 15.78], [0.9, 7.22, 16.01], [2.8, 5.46, 16.39], [0.92, 3.09, 17.1], [2.66, 1.36, 17.63], [1.0, 5.49, 17.71], [2.82, 7.33, 17.76], [0.9, 8.45, 17.92], [2.7, 3.76, 18.3], [4.62, 1.71, 7.41], [6.47, 5.54, 7.63], [4.62, 6.78, 7.79], [6.47, 0.12, 7.73], [4.62, 4.25, 8.04], [6.47, 2.72, 8.12], [4.62, 0.13, 9.06], [6.47, 6.99, 9.52], [4.62, 2.46, 9.76], [6.47, 4.33, 9.81], [4.62, 5.68, 9.96], [6.47, 0.79, 10.31], [4.62, 7.66, 11.17], [6.47, 2.74, 11.47], [4.62, 4.09, 11.66], [6.47, 6.0, 11.74], [4.62, 1.49, 12.08], [6.47, 8.34, 12.34], [4.63, 5.86, 13.13], [6.48, 4.11, 13.39], [4.63, 8.16, 13.73], [6.47, 1.55, 13.82], [4.62, 2.89, 14.02], [6.47, 6.48, 14.35], [4.63, 4.86, 15.18], [6.46, 8.5, 15.46], [4.6, 1.31, 15.69], [6.41, 3.22, 15.73], [4.64, 7.21, 16.02], [6.44, 5.51, 16.51], [4.62, 2.98, 17.36], [6.54, 1.36, 17.38], [4.56, 5.44, 17.83], [6.35, 7.43, 17.85], [4.59, 0.24, 17.75], [6.52, 3.8, 18.18], [4.45, 7.99, 32.98], [5.69, 1.58, 31.92], [6.92, 7.99, 31.2], [4.45, 7.99, 30.23], [5.68, 1.58, 29.28], [6.92, 7.99, 28.38], [4.45, 7.99, 27.51], [5.68, 1.58, 26.61], [6.92, 7.99, 25.72], [4.45, 7.99, 24.83], [5.63, 1.57, 23.91], [6.93, 7.95, 23.04], [4.45, 8.1, 22.18], [5.62, 1.62, 21.12], [6.87, 8.09, 20.33], [0.73, 1.97, 19.4], [4.45, 3.72, 32.98], [5.69, 5.85, 31.92], [6.92, 3.71, 31.2], [4.45, 3.71, 30.23], [5.68, 5.85, 29.28], [6.92, 3.71, 28.38], [4.45, 3.71, 27.51], [5.68, 5.85, 26.61], [6.92, 3.71, 25.72], [4.45, 3.71, 24.83], [5.62, 5.87, 24.03], [6.95, 3.77, 23.17], [4.49, 3.62, 22.31], [5.68, 5.85, 21.54], [6.88, 3.75, 20.61], [6.86, 5.81, 19.41], [0.76, 1.58, 32.98], [1.99, 3.71, 31.92], [3.22, 1.58, 31.2], [0.76, 1.58, 30.23], [1.98, 3.71, 29.28], [3.22, 1.58, 28.38], [0.75, 1.58, 27.51], [1.99, 3.71, 26.61], [3.22, 1.58, 25.72], [0.75, 1.58, 24.83], [2.02, 3.75, 23.93], [3.11, 1.57, 22.9], [0.66, 1.57, 22.04], [2.02, 3.7, 21.16], [3.24, 1.62, 20.07], [4.55, 4.03, 19.85], [0.76, 5.85, 32.98], [1.99, 7.99, 31.92], [3.22, 5.85, 31.2], [0.76, 5.85, 30.23], [1.98, 7.99, 29.28], [3.22, 5.85, 28.38], [0.75, 5.85, 27.51], [1.99, 7.99, 26.61], [3.22, 5.85, 25.72], [0.75, 5.85, 24.83], [1.99, 7.95, 23.9], [3.21, 5.87, 22.57], [0.79, 5.88, 21.99], [2.01, 8.02, 20.99], [2.47, 5.77, 19.67], [4.48, 7.3, 19.74]], "largest_force_eV_per_A": 0.022}, "notes_on_the_results": {"warnings": ["The interface has rearranged, moving an atom of Li in LiGa by 1.3 Å. The work includes that, and another search could end elsewhere."]}, "run_times": ["structure search with the learned potential PET-MAD and D3 (136 atoms): 295 s on 16 vCPUs (AMD EPYC).", "r²SCAN+rVV10 relaxation of a slab in our DFT code, 7 runs (64 to 136 atoms): 43 to 207 s each on 16 vCPUs (AMD EPYC, Intel Xeon).", "r²SCAN+rVV10 single point of a slab in our DFT code, 7 runs (64 to 136 atoms): 30 to 204 s each on 16 vCPUs (AMD EPYC)."]}